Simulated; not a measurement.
{"material": "amorphous SiO₂/largely crystalline HfO₂ with an oxide layer of 75% Ho and 25% Ce", "family": "dipole layers between amorphous silica and largely crystalline hafnia", "design": {"dopant": "Ho", "codopant": "Ce", "share": 25}, "added_cations_1e14_per_cm2": {"Ce": 1.81, "Ho": 5.44}, "method": "Learned potentials made this structure. NEP89 quenched the two films, and PET-MAD relaxed them, and then, with every mass set to 25 u, melted the middle of the stack at 5000 K, held it at 3200 K for 4.5 ps, cooled it to 1400 K in 9 ps and then to 100 K, and relaxed it. r²SCAN in our DFT code at 500 eV (PAW, Γ point, dipole correction) then relaxed it for up to 12 steps, towards 0.12 eV/Å. Atoms tagged 0 stayed where the potentials put them, and those tagged 2 moved as one body. The undoped stacks' and crystalline oxides' values were calculated beforehand in our DFT code, with the same PAW files. A threshold shift is the vacuum step of a blank, which is the same stack with a layer of HfO₂, less this stack's. The learned potential is poor for open 4f shells, so it melted Y in place of Ho, and only the DFT relaxation tells the two apart. There Ho is trivalent, with its 4f electrons held in the core, so their levels are left out of the gap.", "check_against_measurements": "This method missed its check: for six elements, differences between mean shifts were 0.32 V off, where 0.25 was allowed and predicting no change gives 0.44. That supports a large change's direction, and not its size. The other quantities are unchecked. No measured shift was compared for Ce. No measured shift was compared for Ho.", "limits": "There is no silicon channel, gate metal or fixed charge, and the layer was put at the interface by hand. The potentials have no explicit long-range electrostatics. PET-MAD's energies favour large dipoles more than r²SCAN's do, so it probably exaggerates differences between layers. The slab's free faces can set its gap. The melt's height is fixed by an assumed volume for each oxide, which the added thickness mostly repeats.", "note": "This is one small glass. Its step scatters from glass to glass by 0.6 to 1.2 V, depending on the layer, so only the mean of many is a prediction. A state's shares are as our DFT code divides it among the atoms, and another division would give other shares.", "caution": "Some of these results are doubtful; see the notes after them.", "zero_of_the_shifts": "The blank only adds HfO₂ to HfO₂, which should shift nothing, yet its vacuum step lies 0.26 ± 0.05 V from that of the stack with no layer, for an unknown cause. So the zero of these shifts is unsure by about that much, and those from the blank were mostly more negative than the measured ones.", "threshold_shift_of_all_cells_V": {"mean": -0.411, "standard_error": 0.067, "cells": 126, "mean_from_the_stack_with_no_layer": -0.133}, "r2SCAN": {"vacuum_step_hafnia_less_silica_eV": -1.039, "slab_gap_eV": 1.082, "highest_filled_state_shares": {"O": 0.93, "Si": 0.0, "Hf": 0.01, "Ce": 0.0, "Ho": 0.06}, "lowest_empty_state_shares": {"O": 0.03, "Si": 0.0, "Hf": 0.0, "Ce": 0.97, "Ho": 0.0}, "threshold_shift_V": -0.601, "largest_force_left_eV_per_angstrom": 0.09, "dopants": {"Ce": {"effective_coordination_number": 3.99, "oxygen_bond_angstrom": 2.169, "share_of_its_oxygens_on_Si": 0.5, "share_of_its_oxygens_on_Hf": 0.4}, "Ho": {"effective_coordination_number": 5.14, "oxygen_bond_angstrom": 2.229, "share_of_its_oxygens_on_Si": 0.22, "share_of_its_oxygens_on_Hf": 0.67}}, "Si_O_Si_bridges": 43, "oxygens_on_one_Si": 10, "O_O_bonds": 0}, "HSE06_on_that_structure": {"vacuum_step_hafnia_less_silica_eV": -1.155, "slab_gap_eV": 2.584}, "structure_from_the_learned_potentials": {"cell_angstrom": [10.5, 10.5, 29.0], "elements": "O O Si O Si O Si O O O O Si O Si O O Si O O O O O O Si O O O O Si O O O Si Si Si O O Si O O Si O Si O O Si Si O O Si O Si Si O Si Si O O O O O O O O O O O Si O O Si Si O O Hf Hf O O O Hf Hf O O O O Hf Hf O Hf O Hf Hf O O O O O O O Hf Hf O O O O O O O O O Hf Hf O O O Hf Hf O O Hf O Hf O O O O Hf O Hf Hf O Hf Hf O O O O O Hf O Hf O O O O O Ce O O O Ho Ho Ho O O Ho O O O O Ho O O Ce Ho", "tags": "000011001110110101010000001100001000010110110011101011110100011001001010111221221112122122212111212211112111122112121222212221112221122212121221111111111111111111111", "positions_angstrom": [[2.664, 7.051, 7.316], [5.564, 3.476, 7.788], [6.219, 0.589, 6.817], [2.446, 10.055, 8.727], [6.13, 7.082, 15.33], [5.934, 0.479, 10.135], [6.163, 3.412, 6.287], [1.375, 8.033, 5.283], [9.87, 9.57, 12.385], [6.632, 6.556, 9.866], [0.379, 10.295, 9.981], [8.824, 4.387, 7.105], [1.085, 0.984, 16.724], [4.003, 4.451, 11.625], [7.292, 1.156, 7.93], [0.799, 5.42, 9.961], [5.41, 6.345, 5.794], [4.063, 7.271, 9.558], [6.736, 7.254, 5.484], [8.394, 10.365, 10.166], [0.376, 8.959, 7.535], [8.032, 5.595, 7.785], [9.531, 3.603, 8.345], [0.558, 3.048, 8.367], [3.46, 4.846, 8.366], [6.916, 9.828, 6.083], [4.439, 3.725, 12.992], [4.007, 0.013, 11.804], [0.179, 8.973, 5.936], [4.008, 6.889, 5.099], [3.392, 2.081, 8.388], [5.607, 4.732, 5.47], [0.897, 4.129, 10.91], [7.649, 8.38, 6.275], [3.836, 6.4, 8.243], [9.908, 4.815, 5.964], [5.872, 1.86, 5.82], [9.74, 10.498, 11.068], [5.21, 6.528, 7.392], [1.214, 7.898, 9.729], [8.855, 2.667, 11.714], [7.77, 8.082, 7.885], [5.282, 7.091, 10.61], [9.169, 7.025, 9.833], [9.162, 8.438, 5.637], [3.307, 0.58, 7.765], [7.887, 6.802, 8.857], [9.921, 1.44, 11.76], [9.954, 3.914, 11.638], [0.934, 4.253, 5.859], [2.321, 4.193, 11.744], [4.21, 3.451, 8.651], [7.369, 1.016, 9.606], [8.003, 2.706, 13.074], [1.076, 9.288, 8.95], [5.532, 10.128, 11.512], [0.987, 2.714, 5.237], [4.434, 3.543, 10.309], [1.383, 4.032, 7.388], [1.86, 5.415, 5.226], [4.829, 0.07, 7.513], [1.121, 2.894, 9.863], [6.557, 0.014, 12.678], [2.594, 0.757, 6.31], [7.766, 3.491, 6.305], [7.901, 2.386, 10.379], [0.278, 0.039, 5.43], [2.464, 6.873, 5.696], [5.675, 8.473, 11.317], [0.528, 1.597, 7.619], [0.205, 6.854, 10.41], [1.073, 1.298, 6.089], [4.704, 5.463, 18.027], [6.542, 2.993, 15.576], [3.554, 5.064, 19.636], [2.28, 8.742, 23.48], [0.81, 8.746, 22.086], [9.635, 10.379, 20.124], [8.781, 8.754, 21.879], [2.282, 1.741, 23.479], [8.929, 5.125, 19.751], [6.742, 8.947, 19.064], [1.897, 0.446, 19.668], [1.135, 10.494, 23.9], [9.962, 3.769, 15.595], [2.281, 5.239, 23.477], [10.198, 3.492, 22.364], [4.684, 6.97, 20.256], [7.535, 5.244, 23.464], [3.579, 6.991, 23.85], [4.944, 6.993, 22.374], [2.915, 1.11, 15.822], [3.578, 10.492, 23.855], [10.02, 3.511, 20.351], [4.54, 7.327, 15.356], [7.021, 1.125, 18.971], [8.781, 1.743, 21.882], [4.011, 1.158, 17.743], [0.813, 5.241, 22.081], [4.942, 10.493, 22.377], [5.858, 7.049, 18.599], [10.023, 7.145, 20.15], [2.448, 9.586, 15.395], [7.564, 6.675, 19.584], [3.527, 8.747, 21.894], [2.827, 3.185, 16.069], [2.155, 6.6, 19.456], [4.635, 3.419, 20.282], [9.704, 8.299, 14.914], [6.057, 8.744, 22.081], [4.945, 3.492, 22.374], [0.664, 6.991, 18.234], [2.39, 3.499, 19.013], [6.059, 1.741, 22.087], [10.126, 5.277, 18.13], [10.2, 6.993, 22.363], [8.55, 2.052, 19.755], [8.832, 6.996, 23.832], [6.388, 10.491, 23.899], [7.534, 8.744, 23.466], [8.785, 5.245, 21.879], [8.222, 8.991, 16.098], [1.134, 3.493, 23.901], [8.83, 10.496, 23.842], [3.531, 1.74, 21.893], [4.59, 0.055, 20.131], [3.421, 1.832, 19.678], [9.46, 8.801, 17.898], [7.536, 1.742, 23.47], [10.196, 10.496, 22.367], [3.579, 3.488, 23.85], [8.552, 8.588, 19.798], [0.406, 0.082, 18.409], [6.059, 5.244, 22.08], [6.39, 3.496, 23.895], [1.137, 6.99, 23.895], [9.855, 1.825, 18.294], [8.829, 3.494, 23.835], [3.046, 8.063, 16.437], [3.531, 5.239, 21.894], [5.698, 10.488, 18.212], [0.813, 1.744, 22.085], [6.39, 6.995, 23.894], [1.756, 6.6, 16.622], [7.045, 8.139, 14.488], [6.306, 5.52, 15.0], [8.746, 7.644, 12.881], [1.808, 1.282, 14.051], [1.624, 8.865, 18.045], [4.662, 5.931, 11.588], [3.094, 8.809, 19.771], [0.666, 3.361, 17.171], [6.8, 1.041, 14.523], [6.493, 10.186, 16.384], [0.125, 6.955, 11.99], [3.329, 1.759, 12.688], [6.88, 7.336, 16.792], [7.64, 3.762, 19.334], [8.807, 0.228, 15.268], [8.299, 5.817, 13.154], [0.26, 10.273, 14.42], [4.39, 8.554, 17.951], [4.5, 1.524, 14.605], [4.733, 3.926, 15.452], [8.214, 4.236, 14.65]]}, "structure_after_r2SCAN": {"cell_angstrom": [10.5, 10.5, 29.0], "elements": "O O Si O Si O Si O O O O Si O Si O O Si O O O O O O Si O O O O Si O O O Si Si Si O O Si O O Si O Si O O Si Si O O Si O Si Si O Si Si O O O O O O O O O O O Si O O Si Si O O Hf Hf O O O Hf Hf O O O O Hf Hf O Hf O Hf Hf O O O O O O O Hf Hf O O O O O O O O O Hf Hf O O O Hf Hf O O Hf O Hf O O O O Hf O Hf Hf O Hf Hf O O O O O Hf O Hf O O O O O Ce O O O Ho Ho Ho O O Ho O O O O Ho O O Ce Ho", "tags": "000011001110110101010000001100001000010110110011101011110100011001001010111221221112122122212111212211112111122112121222212221112221122212121221111111111111111111111", "positions_angstrom": [[2.664, 7.051, 7.316], [5.564, 3.476, 7.788], [6.219, 0.589, 6.817], [2.446, 10.055, 8.727], [5.707, 6.98, 14.99], [5.863, 0.456, 10.06], [6.163, 3.412, 6.287], [1.375, 8.033, 5.283], [9.778, 9.361, 12.189], [6.604, 6.541, 9.857], [0.321, 10.353, 9.922], [8.824, 4.387, 7.105], [0.644, 0.861, 16.372], [3.945, 4.428, 11.614], [7.292, 1.156, 7.93], [0.707, 5.382, 9.903], [5.41, 6.345, 5.794], [4.03, 7.259, 9.564], [6.736, 7.254, 5.484], [8.307, 10.282, 10.082], [0.376, 8.959, 7.535], [8.032, 5.595, 7.785], [9.531, 3.603, 8.345], [0.558, 3.048, 8.367], [3.46, 4.846, 8.366], [6.916, 9.828, 6.083], [4.312, 3.634, 12.956], [3.9, -0.02, 11.675], [0.179, 8.973, 5.936], [4.008, 6.889, 5.099], [3.392, 2.081, 8.388], [5.607, 4.732, 5.47], [0.824, 4.114, 10.898], [7.649, 8.38, 6.275], [3.836, 6.4, 8.243], [9.908, 4.815, 5.964], [5.872, 1.86, 5.82], [9.637, 10.412, 10.987], [5.21, 6.528, 7.392], [1.158, 7.92, 9.771], [8.754, 2.592, 11.712], [7.77, 8.082, 7.885], [5.248, 7.062, 10.609], [9.123, 7.036, 9.86], [9.162, 8.438, 5.637], [3.307, 0.58, 7.765], [7.864, 6.798, 8.853], [9.722, 1.282, 11.852], [9.902, 3.789, 11.619], [0.934, 4.253, 5.859], [2.258, 4.237, 11.701], [4.21, 3.451, 8.651], [7.315, 0.978, 9.577], [7.795, 2.659, 12.995], [1.061, 9.304, 8.955], [5.432, 10.11, 11.426], [0.987, 2.714, 5.237], [4.4, 3.525, 10.305], [1.383, 4.032, 7.388], [1.86, 5.415, 5.226], [4.829, 0.07, 7.513], [1.102, 2.871, 9.867], [6.434, 0.028, 12.589], [2.594, 0.757, 6.31], [7.766, 3.491, 6.305], [7.87, 2.332, 10.336], [0.278, 0.039, 5.43], [2.464, 6.873, 5.696], [5.634, 8.459, 11.276], [0.528, 1.597, 7.619], [0.173, 6.822, 10.411], [1.073, 1.298, 6.089], [4.201, 5.288, 17.637], [6.248, 2.947, 15.496], [3.015, 4.918, 19.271], [1.704, 8.587, 23.097], [0.234, 8.59, 21.703], [9.131, 10.224, 19.743], [8.204, 8.598, 21.496], [1.706, 1.585, 23.096], [8.423, 4.973, 19.344], [6.209, 8.777, 18.768], [1.384, 0.281, 19.28], [0.558, 10.338, 23.517], [9.663, 3.664, 15.227], [1.705, 5.083, 23.094], [9.622, 3.336, 21.981], [4.134, 6.81, 19.868], [6.958, 5.088, 23.081], [3.003, 6.836, 23.466], [4.368, 6.837, 21.991], [2.516, 1.016, 15.528], [3.002, 10.336, 23.472], [9.492, 3.362, 19.962], [4.132, 7.308, 14.976], [6.485, 0.96, 18.688], [8.205, 1.587, 21.499], [3.567, 1.039, 17.423], [0.237, 5.086, 21.698], [4.366, 10.337, 21.993], [5.345, 6.901, 18.244], [9.498, 6.977, 19.767], [2.002, 9.495, 15.066], [7.042, 6.506, 19.205], [2.95, 8.591, 21.511], [2.41, 3.065, 15.812], [1.632, 6.453, 19.063], [4.102, 3.275, 19.903], [9.38, 8.207, 14.678], [5.48, 8.588, 21.697], [4.369, 3.336, 21.99], [0.165, 6.844, 17.81], [1.866, 3.35, 18.657], [5.482, 1.585, 21.704], [9.631, 5.127, 17.728], [9.623, 6.837, 21.979], [8.05, 1.906, 19.352], [8.255, 6.84, 23.449], [5.812, 10.335, 23.515], [6.957, 8.588, 23.082], [8.208, 5.089, 21.496], [7.816, 8.854, 15.76], [0.558, 3.337, 23.517], [8.253, 10.34, 23.459], [2.954, 1.584, 21.51], [4.045, -0.12, 19.772], [2.897, 1.674, 19.329], [8.972, 8.629, 17.556], [6.96, 1.586, 23.087], [9.62, 10.34, 21.984], [3.002, 3.333, 23.466], [8.043, 8.424, 19.433], [-0.098, -0.078, 18.025], [5.482, 5.088, 21.696], [5.813, 3.341, 23.512], [0.56, 6.834, 23.512], [9.348, 1.658, 17.889], [8.253, 3.339, 23.452], [2.575, 7.936, 16.046], [2.954, 5.083, 21.51], [5.207, 10.316, 17.887], [0.236, 1.588, 21.702], [5.814, 6.839, 23.51], [1.312, 6.455, 16.244], [6.722, 7.954, 14.163], [5.863, 5.405, 14.723], [8.574, 7.461, 12.671], [1.545, 1.207, 13.73], [1.128, 8.717, 17.656], [4.641, 5.895, 11.587], [2.566, 8.654, 19.387], [0.215, 3.188, 16.866], [6.523, 1.036, 14.422], [6.101, 10.066, 16.093], [0.068, 6.779, 11.992], [3.157, 1.717, 12.507], [6.405, 7.233, 16.478], [7.166, 3.607, 18.84], [8.458, 0.11, 15.044], [8.023, 5.645, 12.9], [-0.077, 10.244, 14.166], [3.879, 8.412, 17.589], [4.203, 1.44, 14.455], [4.389, 3.805, 15.403], [7.851, 4.202, 14.492]]}, "notes_on_the_results": {"known_limit": "Where our DFT code holds a lanthanide's 4f shell in the core, it uses pslibrary's PAW files with an added f projector. That projector was set by agreement with VASP, so a repeat in VASP isn't wholly independent. "}, "run_times": ["melt and quench of 2 cells with the learned potential PET-MAD, 64 runs (165 atoms): 2,097 to 5,542 s each on 4 vCPUs (AMD EPYC, Intel Xeon).", "r²SCAN relaxation in our DFT code, 128 runs (165 atoms): 341 to 6,477 s each on 16 vCPUs (AMD EPYC, Intel Xeon).", "HSE06 single point in our DFT code, 4 runs (165 atoms): 601 to 777 s each on 16 vCPUs (AMD EPYC)."]}